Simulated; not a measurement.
{"fragment": "HI", "formula": "HI", "covered_by": "(EtCp)*, 3 in the cell, or 1.9 a nm²", "abbreviations": {"EtCp": "ethylcyclopentadienyl, C7H9"}, "face": "Rh(111)", "about": "Part of a network of reactions for the thermal atomic layer deposition of Rh on itself. The slab was cut from the crystal at rev-vdW-DF2's lattice (a = 3.811 Å), and is 6.6 Å thick, with its lowest 50% of atoms held. In rev-vdW-DF2's tests of this slab with Cl, CO and an adatom, a finer k-mesh than the energies' moved an energy of adsorption by up to 0.01 eV (0.6%), a wider cell (where the site was the same) by 0.04 eV (2.1%), and more held layers by 0.06 eV (3.0%), where the percentages are of those energies' mean size. The clean slab has no moment in rev-vdW-DF2, but r²SCAN+rVV10 has a magnetic state that is 3 meV an atom lower, which isn't used.", "method": "Plane-wave PAW DFT in our DFT code. rev-vdW-DF2 made the structures and vibrations, from starts that learned potentials proposed, and r²SCAN+rVV10, optB88-vdW and RPBE are single points on those structures. optB88-vdW is close kin to rev-vdW-DF2, so their agreement shows little. RPBE has no dispersion, so it binds large fragments too weakly, to the slab and to each other. A star marks what is adsorbed. Energies are electronic, with no zero-point energy unless they say so. PET-MAD ran with D3 dispersion. The slab is Rh100, with its lowest 50 atoms held, in a cell of 1.57 nm² by 25 Å, with a dipole correction. Its k-mesh is 2×2 shifted for structures and 3×3 for energies, which are extrapolated from a Gaussian smearing of 0.2 eV. Each energy had a search for lower electronic states. rev-vdW-DF2's also tested for a magnet, and the other methods have spin only where it found one. In a bond or a structure the slab's atoms are marked (s) and the layer's (l), and z is from the slab's highest atom under the layer alone. Atoms count as bonded within 1.22 times the sum of their covalent radii plus 0.1 Å, and hollows of different stacking aren't told apart. Wavenumbers are with the slab held still, so by the reduced mass the stretch of a bond to one of its atoms is too low, by up to about half where that atom is much the lighter. The layer is held still too, so the stretch of a heavy atom's bond to one of its light atoms can be several times too low. The layer's copies are spectators, and whatever the equation names is added to them. Every structure has that same count, which stay whole on the slab but are arranged anew, and its energy is taken against the layer alone, as its own search arranged it, which needn't be the lowest way. What is added can squeeze the spectators into the rest of a small cell, which can cost more than on a wide face at this coverage. Only a metal atom that is added, bare or in a complex, may bond to spectators, and not if one of its ligands is their like. Any other bond to one counts as another species, and so as another step. Whether such a layer would form, or last at a process's temperature, isn't tested here.", "the_layer_alone_in_rev-vdW-DF2": {"copies_by_their_bonds": {"C to 1 Rh (×5)": 3}}, "known_errors": ["Against 9 binding energies of H, O and small molecules on Ru, Rh and Ir, derived from measurements, the mean absolute error was 0.33 eV (29% of the mean size) in rev-vdW-DF2, 0.49 (43%) in r²SCAN+rVV10, 0.33 (29%) in optB88-vdW and 0.29 (25%) in RPBE. In rev-vdW-DF2, all of them were too strong. RPBE's error is mostly that of NH₃ and two alkanes, which it binds too weakly or not at all. In rev-vdW-DF2, 7 differences between them of over 0.2 eV (0.61 on average) were 25% off, and 100% had the right sign. So rev-vdW-DF2 missed our pass mark (0.2 eV and 25%, with differences under 50% off and 85% right in sign). Trends between faces are barely tested. No measured case had a halogen, a precursor or a large ligand, or was on Mo or a compound.", "That check is of clean faces. Among spectators only two values were checked, water's binding among O on Ru and CO's barrier to burning among O on Rh (with 0.44 of a layer, against the measured 0.5), and the mean absolute error was 0.18 eV (20% of the mean size) in rev-vdW-DF2, 0.33 (37%) in r²SCAN+rVV10, 0.18 (21%) in optB88-vdW and 0.27 (30%) in RPBE. These are too few for a pass.", "A lower arrangement may exist. A fragment that is no step's reactant has seldom had such a start.", "Of 161 random states and tops on covered faces, a search twice as long from another seed found one lower by over 0.1 eV for 29 (18%), by 1.12 eV at most, and only a higher one for 25. It found one for 1 of the 2 that had none.", "In 14 random cases with no spin in the narrower cells, VASP's r²SCAN+rVV10 gave the saddles' heights over their two ends within 0.008 eV of this program's on average (1.0% of their mean size), and 0.04 eV at worst."], "search": "The learned potential PET-MAD relaxed 73 starts, and then 32 changes to the lowest. Some were set aside, as it broke up (34 starts). Another learned potential relaxed the lowest again. DFT relaxed 4 of the proposed structures.", "reaction": "HI(g) → HI*", "its_energy_eV": {"covered": {"rev-vdW-DF2": -0.55, "r²SCAN+rVV10": -0.65, "optB88-vdW": -0.57, "RPBE": 0.18, "range": "0.83 eV, 170% of their mean size (0.10 eV without RPBE)", "signs": "differ, but only by RPBE's"}, "clean": {"rev-vdW-DF2": -0.76, "r²SCAN+rVV10": -0.9, "optB88-vdW": -0.77, "RPBE": -0.15}}, "rise_from_the_clean_face_eV": {"rev-vdW-DF2": 0.21, "r²SCAN+rVV10": 0.24, "optB88-vdW": 0.2, "RPBE": 0.33, "range": "0.13 eV, 53% of their mean size (0.04 eV without RPBE)", "signs": "agree"}, "in_rev-vdW-DF2": {"bonded": "I to 1 Rh", "bonded_on_the_clean_face": "I to 1 Rh", "bonds_to_the_slab_Å": {"I1–Rh(s)": [2.66]}, "own_bonds_Å": {"I1–H2": 1.7}, "bader_charge_e": 0.06, "bader_charges_e": {"I1": 0.17, "H2": -0.11}, "work_function_eV": {"the_layer_alone": 3.77, "with_it": 3.73}, "wavenumbers_cm-1": "22 52 85 146 345 1731", "to_the_nearest_spectators_Å": ["I1–H(l) 2.98", "I1–H(l) 3.05", "I1–H(l) 3.76"], "structure_Å": "I1 0.00 0.00 2.38; H2 -0.14 1.39 3.35; Rh(s) -0.49 0.57 -0.17; H(l) 2.79 -1.05 2.39; H(l) -2.42 1.85 2.26; H(l) 1.62 3.39 2.51"}, "notes": ["Some of the clean face's values are from a cell of another width."], "doubts": ["Some of these results are doubtful; see the notes after them."], "notes_on_the_results": {"doubts": ["In rev-vdW-DF2 1 of 2 starts of HI* on the clean face didn't stay as they were. The lowest of those became H* + I*, 1.99 eV below the given state, which may be short-lived."]}, "run_times": ["a search for a fragment's layers with the learned potential PET-MAD (196 atoms): 5,414 s on 16 vCPUs (AMD EPYC).", "anneals by molecular dynamics, and relaxations with a learned potential, and not DFT (148 atoms): 151 s on one shared H100.", "relaxations with a learned potential, and not DFT, 2 runs (148 to 150 atoms): 2 s each on one shared H100.", "rev-vdW-DF2 relaxation of a slab in our DFT code, 8 runs (148 to 150 atoms): 280 to 1,540 s each on 16 vCPUs (AMD EPYC, Intel Xeon).", "rev-vdW-DF2 single point on a slab in our DFT code, with a search for lower electronic states, 3 runs (148 atoms): 108 to 1,848 s each on 16 vCPUs (AMD EPYC, Intel Xeon).", "a search for a fragment's poses with the learned potential PET-MAD (102 atoms): 265 s on 16 vCPUs (Intel Xeon).", "a search for a fragment's poses among spectators with the learned potential PET-MAD (150 atoms): 632 s on 16 vCPUs (AMD EPYC).", "r²SCAN+rVV10 single point on a slab in our DFT code, with a search for lower electronic states, 2 runs (148 to 150 atoms): 562 to 1,195 s each on 16 vCPUs (AMD EPYC, Intel Xeon).", "optB88-vdW single point on a slab in our DFT code, with a search for lower electronic states, 2 runs (148 to 150 atoms): 185 to 259 s each on 16 vCPUs (AMD EPYC).", "RPBE single point on a slab in our DFT code, with a search for lower electronic states, 2 runs (148 to 150 atoms): 105 to 149 s each on 16 vCPUs (AMD EPYC, Intel Xeon).", "a run of our DFT code that needed more memory, 2 runs (150 atoms): 285 to 415 s each on 16 vCPUs (AMD EPYC, Intel Xeon).", "rev-vdW-DF2 single point on a slab in our DFT code, with a search for lower electronic states, 2 runs (150 atoms): 551 to 571 s each on 32 vCPUs (AMD EPYC, Intel Xeon).", "rev-vdW-DF2 force constants of an adsorbate by finite differences in our DFT code (150 atoms): 1,101 s on 16 vCPUs (Intel Xeon)."]}